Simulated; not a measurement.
{"formula": "Bi12GeO20", "space_group": "I23", "property": "point defect", "of": {"defect": "Sb on Ge's site"}, "method": {"name": "r²SCAN supercell at one k-point, searched from several starting structures in PBEsol, relaxed in VASP, given its energies by single points in our DFT code, corrected for its size, and set against HSE06's band edges", "program": "VASP 6.6.1 for the supercells' structures, with our DFT code for their energies, our DFT code for the band edges and the permittivity, and pydefect 0.10.1 for the correction", "known_error": "Twenty donors' levels were 0.15 eV from measured ones on average, but the seven deeper than 0.1 eV were 0.4 off and the worst 1.4; formation energies were 0.5 eV off for Schottky and Frenkel pairs, nearly all in halides, and a like calculation of neutral oxygen vacancies was 0.8 eV off. All those tests but the oxygen vacancies' had VASP's energies for the supercells, and not our DFT code's. The cells weren't relaxed again in our DFT code, which would usually change the energies only slightly."}, "notes": ["Charges from +1 to −1 were calculated, in a supercell of 66 atoms whose images lie 10.2 Å apart. There, at one mean-value k-point, away from Γ, VASP relaxed nine defect structures with PBEsol, and then, with r²SCAN, the best at each charge that the defect held. A relaxation stops, often at its first step in the second functional, once it is predicted to gain under 4 meV more in the first or 8 meV in the second, and that gain is counted. One that runs out of steps may have up to 50 meV left. The size correction (after Kumagai and Oba) uses a static permittivity of 37.", "Only the nearest neighbours are listed, so longer bonds may be left out. In such a compound of Bi, HSE06's gap may be too wide as well as too narrow, and the levels' depths err with it. The edges' error also passes into the formation energies of charged states, and of those with a shallow or localised carrier.", "The remaining notes are on the crystal's structure and ground state.", "With spin–orbit coupling a gap in r²SCAN is usually too narrow, so it needn't be nearer the real one than the gap without."], "caution": "Some of these results are doubtful; see the notes after them.", "values": {"host_band_gap_eV": 3.62, "stable_charges": null, "transition_levels": [{"charges": "+1/0", "above_valence_band_eV": null, "below_conduction_band_eV": null}], "formation_energy_with_fermi_level_at_valence_band_top_eV": {"+1": -1.71, "0": null}, "formation_energy_with_fermi_level_in_mid_gap_eV": 0.1, "growth_for_these_energies": {"favours_the_defect": "most", "chemical_potentials_from_elements_at_0_K_eV": {"Sb": -0.68, "Ge": -2.2}, "in_equilibrium_with": ["elemental Bi", "solid Bi₂O₃ from the Materials Project", "solid Bi₃SbO₇ from the Materials Project"]}}, "structure": {"cell": {"a": 10.191}, "sites": [["Bi", "24f", 0.0165, 0.1762, 0.6813], ["Ge", "2a", 0, 0, 0], ["O", "8c", 0.1004, 0.1004, 0.1004], ["O", "8c", 0.3049, 0.3049, 0.3049], ["O", "24f", 0.0127, 0.3663, 0.2514]], "relaxed_in": "r²SCAN", "starting_structure": "a measured one from the Crystallography Open Database"}, "ground_state": {"method": "r²SCAN", "program": "our DFT code", "energy_above_hull_meV_per_atom": 0, "magnetic_order": "none"}, "notes_on_the_results": {"notes": ["Aligned by the mean electrostatic potential, HSE06's valence-band top lies 0.51 eV below r²SCAN's, and its conduction-band bottom 0.20 eV above r²SCAN's, whose gap is 2.91 eV with the supercell's settings. These values leave out spin–orbit coupling, which narrows the ground state's gap by 0.32 eV. Unless it is said below, a deep level stays put while those edges move, so its depth changes by that edge's shift.", "The formation energies and levels are from single points in our DFT code with r²SCAN, at the same k-point, on the structures that VASP relaxed: the perfect cell's and the defect's at charges of +1, 0 and −1. The elements' energies are our DFT code's too, as the chemical potentials are. The structures, the spins, the orbitals that decide which states count and the trapped electron's binding are VASP's. So are r²SCAN's own gap and band edges above.", "The level (+1/0) isn't settled: at a charge of 0, the search for a trapped electron found only one that has at most a quarter of its orbital on any one atom, and whose depth this method can't give. Such a carrier can still be a small polaron that one atom shares with its neighbours. By r²SCAN or r²SCAN+rVV10, with the self-interaction taken out, most that we examined had over two thirds of their orbital on seven atoms. Whatever that state's energy, the charges +1 and −1 cross 2.67 eV above the valence-band top and 0.96 eV below the conduction-band bottom, so the donor level is at least that deep.", "At a charge of +1, it has 4 O at 1.89 Å, where Ge had 4 O at 1.77 Å. At a charge of −1, it has 3 O at 1.98 Å, where Ge had 4 O at 1.77 Å (of which 1 O is now 2.96 Å away), and one O atom has moved 1.2 Å away from the defect's site.", "These further numbers aren't settled. A state at a charge of 0 isn't counted, since a carrier might trap itself more deeply. If it is counted, then by r²SCAN's own states, at +1, 0 and −1, the metastable (+1/0) lies 0.39 eV below the conduction-band bottom. At a charge of 0 the search for a trapped electron found one that is bound by 0.78 eV, but only 24% of it lies on its leading atom. The distortion that traps the electron costs 1.06 eV, so that its light would peak at 1.78 eV.", "Whether a charge more negative than 0 is stable isn't known, since that turns on an energy that this method can't give.", "These numbers aren't settled, and are only for information. The charges that came out stable are +1 and −1. With the Fermi level at the valence-band top, the formation energy came out at 1.90 eV or less at a charge of 0 and 3.63 eV at −1. A bound isn't a run's energy, but that of the next charge with a weakly bound carrier added. Counted from the valence-band top, the runs put the level (+1/−1) at 2.67 eV.", "O₂ is taken as no richer than at 1000 K and 1 bar, and all else is at 0 K. With the Fermi level less than 1.71 eV above the valence-band top its energy is below zero, so it would form until it had pushed the Fermi level back.", "The remaining notes are on the crystal's structure and ground state.", "The ground state's band edges weren't searched for again with spin–orbit coupling, so its gap with that may be too wide.", "Without spin–orbit coupling, a wide gap in r²SCAN of an oxide of Bi is typically within about 10% of the measured edge of absorption."]}, "run_times": {"this_property": ["Our DFT code, r²SCAN single point, 5 runs: from 18 s (66 atoms, 1 k-point) to 2.4 min (66 atoms, 1 k-point, spin-polarised) on 4 vCPUs (Intel Xeon), summing to 5.2 min.", "Our DFT code, HSE06 single point with band energies (33 atoms, 3×3×3 k-mesh, bands at 2 k-points): 2.7 min on 16 vCPUs (Intel Xeon).", "Our DFT code, r²SCAN single point with band energies (33 atoms, 32 k-points, bands at 4 k-points): 27 s on 4 vCPUs (AMD EPYC).", "Our DFT code, r²SCAN DFPT Γ-point phonons, permittivity and Born charges with their ground state (33 atoms, 3×3×3 k-mesh, further k-points of its own for the field's response): 2.0 min on 16 vCPUs (AMD EPYC).", "pydefect, finite-size charge corrections, 13 runs: 2 to 3 s each on 4 vCPUs (AMD EPYC), summing to 33 s.", "Its runs, timed or not, include those on the perfect crystal, and any on an element, but not those behind its hull of competing phases."]}}